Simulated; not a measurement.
{"formula": "BaMg6Zn6", "space_group": "Immm", "property": "electric field gradients and quadrupole couplings", "method": {"name": "r²SCAN", "program": "dft", "known_error": "In our tests on 74 crystals, 83 quadrupole couplings of various elements lay typically 10% from the measured ones, and within 25% four times in five, though small ones can be far off."}, "notes": ["The gradients are for atoms at rest. Vzz is the tensor's principal value of largest size. A coupling is the size of eQVzz/h, for the isotope's tabulated quadrupole moment Q (Stone, IAEA, INDC(NDS)-0833, 2021). A site's number counts its element's sites in the structure's order."], "caution": "Some of these results are doubtful; see the notes after them.", "values": {"sites": {"Ba": {"Vzz_1e21_V_per_m2": -1.92, "asymmetry": 0.54, "isotope": "137Ba", "quadrupole_coupling_size_MHz": 10.9, "highest_NQR_line_MHz": 5.73}, "Mg1": {"Vzz_1e21_V_per_m2": -0.14, "asymmetry": 0.28, "isotope": "25Mg", "quadrupole_coupling_size_MHz": 0.695, "highest_NQR_line_MHz": 0.205}, "Mg2": {"Vzz_1e21_V_per_m2": -0.68, "asymmetry": 1.0, "isotope": "25Mg", "quadrupole_coupling_size_MHz": 3.29, "highest_NQR_line_MHz": 0.87}, "Mg3": {"Vzz_1e21_V_per_m2": null}, "Zn1": {"Vzz_1e21_V_per_m2": 0.82, "asymmetry": 0.19, "Vzz_axis": "along c", "isotope": "67Zn", "quadrupole_coupling_size_MHz": 2.43, "highest_NQR_line_MHz": 0.724}, "Zn2": {"Vzz_1e21_V_per_m2": -1.33, "asymmetry": 0.44, "Vzz_axis": "at 38° to its shortest bond (to Zn)", "isotope": "67Zn", "quadrupole_coupling_size_MHz": 3.93, "highest_NQR_line_MHz": 1.14}}}, "structure": {"cell": {"a": 5.374, "b": 9.712, "c": 9.814}, "sites": [["Ba", "2a", 0, 0, 0], ["Mg", "4g", 0, 0.3534, 0], ["Mg", "4h", 0, 0.2923, 0.5], ["Mg", "4i", 0, 0, 0.3496], ["Zn", "4j", 0.5, 0, 0.2284], ["Zn", "8k", 0.25, 0.25, 0.25]], "relaxed_in": "r²SCAN", "starting_structure": "a calculated one from the Alexandria database"}, "ground_state": {"method": "r²SCAN", "program": "dft", "energy_above_hull_meV_per_atom": 39, "magnetic_order": "none"}, "notes_on_the_results": {"notes": ["In 10²¹ V/m², Vzz comes out as +0.1 (asymmetry 0.32) at Mg3. That isn't given as a value, since it changes much with the k-points.", "At Zn2, a coarser mesh of k-points changes the gradient by 16%.", "At Ba, Mg1 and Mg2, a coarser mesh of k-points may change the gradient by up to a quarter, or by 0.04 × 10²¹ V/m² where it is small.", "Where the asymmetry is near 1, Vzz's sign and axis say little."]}, "run_times": {"this_property": ["r²SCAN single point with electric field gradients, 2 runs (13 atoms): 14 s (375 k-points) and 17 s (768 k-points) on 16 vCPUs (AMD EPYC)."]}}